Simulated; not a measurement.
{"formula": "MnGa2O4", "space_group": "Fd-3m", "property": "band gap and magnetic moments under pressure", "method": {"name": "r²SCAN+U (U = 1.7 eV on Mn), from cells of slightly less and more volume with the shape and atoms relaxed, at 0 K", "program": "dft", "known_error": "In our tests of r²SCAN on nine mostly stiff crystals without moments, the gap's dE/d ln V was on average 1.0 eV from the measured one and its dE/dP 7 meV per GPa, though a soft crystal's error per GPa can be many times that, and those tests say nothing of a magnet's slopes."}, "notes": ["The remaining notes are on the crystal's structure and ground state.", "In our tests on oxides of divalent Mn or Ni, the gap in r²SCAN with a U was mostly too narrow, by up to 1.8 eV.", "r²SCAN+U can choose the wrong magnetic order, or give one to a crystal that really has none."], "structure": {"origin_choice": 2, "cell": {"a": 8.454}, "sites": [["Mn", "8a", 0.125, 0.125, 0.125], ["Ga", "16d", 0.5, 0.5, 0.5], ["O", "32e", 0.2642, 0.2642, 0.2642]], "relaxed_in": "r²SCAN+U (U = 1.7 eV on Mn)", "starting_structure": "a calculated one from the Open Quantum Materials Database"}, "values": {"gap_slope_with_pressure_meV_per_GPa": 18.9, "gap_slope_with_log_volume_eV": -3.5, "least_direct_gap_slope_with_log_volume_eV": -3.58, "log_moment_slope_with_log_volume": 0.04, "hydrostatic_bulk_modulus_GPa": 186}, "ground_state": {"method": "r²SCAN+U", "program": "dft", "energy_above_hull_meV_per_atom": 0, "band_gap_eV": 2.27, "magnetic_order": "antiferromagnetic"}, "notes_on_the_results": {"notes": ["With 2% less and more volume (steps of 0.02 in ln V), and the shape and atoms relaxed, in the same magnetic order, the pressure changes by +3.87 and −3.55 GPa, which is a bulk modulus of 186 GPa.", "The r²SCAN+U gap changes by +70 meV when squeezed and by −70 meV when stretched, so dE/d ln V is −3.50 eV and dE/dP is 18.9 meV per GPa.", "The least direct gap changes by +72 meV when squeezed and by −71 meV when stretched, so its dE/d ln V is −3.58 eV and its dE/dP is 19.3 meV per GPa.", "The integral of the spin density's size, which is 0.71 μB per atom, changes by −0.08% when squeezed and by +0.07% when stretched, so d ln m/d ln V is 0.04."]}, "run_times": {"this_property": ["r²SCAN+U relaxation in a fixed cell, 3 runs (14 atoms, 7×7×7 k-mesh, spin-polarised): from 11 s (2 steps) to 15 s (3 steps) on 16 vCPUs (AMD EPYC), summing to 40 s.", "r²SCAN+U single point with band energies, 3 runs (14 atoms, 7×7×7 k-mesh, bands at 24 k-points, spin-polarised): 21 to 23 s each on 4 vCPUs (AMD EPYC), summing to 66 s.", "Together these used 15 vCPU-minutes."]}}